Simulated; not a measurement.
{"what": "Modifying a surface, as before an etch: added Cl, on bare HfN(100)", "coverage": "12 Cl atoms in the cell, which is 14.7 per nm², or 3/2 for each (1×1) cell of the unreconstructed face", "series": "The coverage changes, through 1, 2, 4, 6, 8, 12 and 16 in the cell.", "method": "Plane-wave PAW DFT in our DFT code, with a smooth cutoff centred on 570 eV, a shifted 4×4 mesh, a dipole correction, and Gaussian smearing of 0.2 eV, extrapolated to zero. Slabs and gases were relaxed in r²SCAN+rVV10. RPBE and rev-vdW-DF2 are single points on the r²SCAN+rVV10 structures and lattice, and of those only rev-vdW-DF2 has dispersion. The cell keeps the untreated lattice, so a modified layer can be strained. Energies have no zero-point, thermal or spin–orbit terms, and none is a barrier. Each slab's energy had a search for lower electronic states, spin-polarised ones included. Each gas is the lowest of a few shapes, in each functional's own lowest spin, which needn't be the measured ground state.", "starting_surface": "Hf₃₂N₃₂, over 81.5 Å². The slab was cut from the bulk crystal, with 4 atomic layers. The lowest 2 are held at the bulk's places.", "search": "Basin hopping with short anneals, on the learned potentials PET-MAD-XS and PET-MAD-S (1.6), which have no spin, tried 15,018 structures, with the added atoms on the surface, in its bonds and beneath it. From the lowest, 200 more were tried on another learned potential. In at least one round the lowest there didn't count, as part of its layer had come off or stood too high. The lowest structures on like materials and with other added elements were also tried here, first on a learned potential. The surface's own atoms could move, but none was added or lost. A structure didn't count if a molecule had come off, if two like added atoms had bonded, if one lay among the held atoms, or if it stood over 6 Å above the starting top. As that limit had refused lower structures here, a last search of 4,811 more, and then on the other potential, allowed 9 Å. DFT calculated 23 of them and relaxed 11, with PET-MAD-S choosing the optimiser's steps. DFT ranked them without spin, apart from the few that had a search for lower states, and then tried 20 of the others again with spin. The lowest in this cell needn't be the real surface's form, nor one that it can reach.", "known_errors": "This surface's values haven't been checked against measurements. On elemental metals, r²SCAN+rVV10 overbound 14 measured adatoms by a mean 12% of their bonds (0.41 eV), and RPBE erred by 5%. Against nine measured enthalpies of reactions among main-group gases, the bare electronic energies were off by a mean 2% (0.16 eV) in r²SCAN+rVV10, 8% in RPBE, 5% in rev-vdW-DF2 and 2% in HSE06. Against four of tungsten's fluorides, which also lack spin–orbit coupling, r²SCAN+rVV10 overbound by a mean 7% (0.9 eV). Removal energies haven't been checked against measurements, and aren't etch rates. They can jump by several eV between coverages, with how well the hole heals. Of about 1,600 whose remaining atoms another calculation also reached, a fifth were over 10% lower with the rest in its lowest known form. RPBE's removal energies can be far below the others'. In one test each on Si, TiN and HfO₂, relaxing the slabs in RPBE at its own volume raised them by 1, 5 and 19% (up to 0.65 eV), which closed under a fifth of that difference. A second search, twice as hard and from another seed, ended over 0.05 eV a cell above or below the first in 3 of 78 plain overlayers, and in 33 of 76 rebuilt layers. Those 33 differed by a median 3% of the mean reaction energy (0.04 eV), and four by over 10%. On the same structures and one k-point, VASP differed from our DFT code by a mean 0.7% in both 173 reaction energies (0.01 eV) and 100 removal energies (0.03 eV). Lower structures can still have been missed. A rebuilt layer's shift of levels depends on the structure that its search ended in, which all the methods share. In 76 such layers a second search moved it by a mean 22% (0.24 eV) in r²SCAN+rVV10, and by up to 2 eV, with a change of sign. It moved 78 plain overlayers' shifts by a mean 4%, and seven of those by 0.05 to 0.5 eV.", "doubts": ["Some of these results are doubtful; see the notes after them."], "lowest_structure_in_r²SCAN+rVV10": "Back bonds broken in the cell: 10. Added atoms that lie beneath a neighbour: 5. Atoms other than H, N, O, S and halogens that lie over 1.2 Å from the starting places that they best match: 2 Hf (up to 5.8 Å; 2 lifted by over 1.5 Å, and at most 4.7).", "reaction_energies_eV (negative is downhill)": [{"reaction": "1/2 Cl₂(g) → Cl(surface)", "mean_from_the_starting_surface": {"r²SCAN+rVV10": -2.7, "RPBE": -2.2, "rev-vdW-DF2": -2.37}, "methods_on_its_sign": "they agree", "mean_from_8_to_12_in_the_cell": {"r²SCAN+rVV10": -1.62, "RPBE": -1.72, "rev-vdW-DF2": -1.37}}, {"reaction": "Cl(g) → Cl(surface)", "mean_from_the_starting_surface": {"r²SCAN+rVV10": -4.01, "RPBE": -3.49, "rev-vdW-DF2": -3.79}, "methods_on_its_sign": "they agree"}, {"reaction": "HCl(g) → Cl(surface) + 1/2 H₂(g)", "mean_from_the_starting_surface": {"r²SCAN+rVV10": -1.74, "RPBE": -1.29, "rev-vdW-DF2": -1.51}, "methods_on_its_sign": "they agree"}], "taking_off_an_atom": {"about": "The energy to take one atom of the surface into the gas, alone or with ligands from within 5 Å. PET-MAD-S ranked up to 12 unlike atoms that have enough within that reach, mostly with only their own and the nearest others, and DFT relaxed what the easiest of those left behind. That had no further search, so each value is an upper bound on its reaction's energy in this cell. A lone atom was taken from a modified site. Bonds and moves are net changes, since a like atom can drop into the hole. Only these products were tried.", "from_this_surface": [{"leaves_as": "HfCl₃(g)", "its_unpaired_electrons_in_r²SCAN+rVV10": 1, "energy_eV": {"r²SCAN+rVV10": 2.69, "RPBE": 1.3, "rev-vdW-DF2": 2.63}, "methods_on_the_sign": "they agree", "bonds_cut": {"Hf–Cl": 2}, "its_ligands": "It had 3 of its 3 ligands already.", "atoms_tried": 2, "largest_move_of_the_rest_Å": 0.46, "doubts": ["Some of these results are doubtful; see the notes after them."], "notes_on_the_results": {"doubts": ["It's magnetic in r²SCAN+rVV10 (1.3 μB over all atoms) but hardly or not at all in RPBE, so that may be r²SCAN's known excess of magnetism.", "In r²SCAN+rVV10 the program warned of: density in vacuum.", "In RPBE the program warned of: density in vacuum.", "In rev-vdW-DF2 the program warned of: density in vacuum."]}}, {"leaves_as": "HfCl₄(g)", "its_unpaired_electrons_in_r²SCAN+rVV10": 0, "energy_eV": {"r²SCAN+rVV10": 1.43, "RPBE": -0.39, "rev-vdW-DF2": 1.2}, "methods_on_the_sign": "they disagree, though the two with dispersion agree", "bonds_cut": {"Hf–Cl": 2}, "its_ligands": "It had 4 of its 4 ligands already.", "atoms_tried": 2, "largest_move_of_the_rest_Å": 0.45, "doubts": ["Some of these results are doubtful; see the notes after them."], "notes_on_the_results": {"doubts": ["It's magnetic in r²SCAN+rVV10 (1.3 μB over all atoms) but hardly or not at all in RPBE, so that may be r²SCAN's known excess of magnetism.", "In r²SCAN+rVV10 the program warned of: density in vacuum.", "In RPBE the program warned of: density in vacuum.", "In rev-vdW-DF2 the program warned of: density in vacuum."]}}], "from_the_starting_surface": [{"leaves_as": "Hf(g)", "its_unpaired_electrons_in_r²SCAN+rVV10": 2, "energy_eV": {"r²SCAN+rVV10": 8.68, "RPBE": 7.59, "rev-vdW-DF2": 8.72}, "methods_on_the_sign": "they agree", "bonds_cut": {"Hf–N": 5}, "atoms_tried": 1, "largest_move_of_the_rest_Å": 0.16}]}, "the_modified_layer": {"about": "All in r²SCAN+rVV10, as means over each group. For the surface's own atoms, two numbers are the values before and after the modification. Bonds are judged by distance. A back bond joins two of the starting surface's atoms, other than H and terminal groups, and counts as broken once it's 25% longer or another atom has gone into it. ICOHP (more negative for a stronger covalent bond, and not a bond energy) and the bond order ICOBI come from our DFT code's own, still provisional projection, and compare only between bonds of the same elements. Bader's charges are left out where their basins are in doubt. Löwdin's depend on the projection, and show only trends.", "added_atoms": [{"atoms": "7 Cl, bonded to 1 Hf", "height_over_those_Å": 1.21, "Bader_charge_e": -0.58, "Löwdin_charge_e": -0.21, "Cl–Hf": {"length_Å": 2.306, "ICOHP_eV": -6.14, "ICOBI": 1.11}}, {"atoms": "5 Cl, bonded to 2 Hf, with at least one of those over 0.6 Å above it", "height_over_those_Å": 0.3, "Bader_charge_e": -0.68, "Löwdin_charge_e": -0.24, "Cl–Hf": {"length_Å": 2.555, "range_Å": [2.44, 2.77], "ICOHP_eV": -3.69, "ICOBI": 0.53}}], "lowest_and_highest_added_atom_over_the_starting_top_Å": [2.49, 6.03], "mean_distance_to_the_nearest_like_added_atom_Å": {"Cl": 3.35}, "the_surface's_atoms": [{"atoms": "6 Hf, bonded to 1 Cl of the added atoms", "rise_Å": 0.27, "Bader_charge_e": [2.04, 2.42], "change_of_Löwdin_charge_e": 0.29, "back_bonds_an_atom": {"before": 5.0, "kept": 5.0}, "kept_back_bonds": {"to": "N", "length_Å": [2.238, 2.256], "ICOHP_eV": [-4.08, -4.08], "ICOBI": [0.585, 0.575]}}, {"atoms": "1 lifted Hf, bonded to 5 Cl of the added atoms", "rise_Å": 4.74, "Bader_charge_e": [2.04, 2.41], "change_of_Löwdin_charge_e": 0.22, "back_bonds_an_atom": {"before": 5.0, "kept": 0.0, "broken": 5.0}}, {"atoms": "1 lifted Hf, bonded to 6 Cl of the added atoms", "rise_Å": 4.42, "Bader_charge_e": [2.04, 2.43], "change_of_Löwdin_charge_e": 0.18, "back_bonds_an_atom": {"before": 5.0, "kept": 0.0, "broken": 5.0}}], "broken_back_bonds_in_the_cell": 10, "the_cell's_net_and_summed_absolute_moments_μB": {"after": [1.41, 1.3], "note": "1.3 of that last sum lies on the held atoms at the slab's back, and not in the modified layer."}}, "levels_eV": {"work_function_before_and_after": {"r²SCAN+rVV10": [2.45, 5.98], "RPBE": [2.22, 5.78], "rev-vdW-DF2": [2.84, 6.06]}, "its_change": {"r²SCAN+rVV10": 3.53, "RPBE": 3.56, "rev-vdW-DF2": 3.22}}, "other_structures": {"others_that_r²SCAN+rVV10_relaxed_to_within_0.01_to_0.2_eV_a_cell": 4, "some_with_other_sites_or_bonds (which needn't be the next lowest)": [{"r²SCAN+rVV10_energy_above_this_one_eV_a_cell": 0.03, "added_atoms": "4 Cl bonded to 1 Hf; 4 Cl bonded to 2 Hf, with at least one of those over 0.6 Å above it; 3 Cl bonded to 2 Hf; 1 Cl bonded to 3 Hf, with at least one of those over 0.6 Å above it. Broken bonds of the surface's own: 10."}, {"r²SCAN+rVV10_energy_above_this_one_eV_a_cell": 0.28, "added_atoms": "7 Cl bonded to 2 Hf, with at least one of those over 0.6 Å above it; 5 Cl bonded to 1 Hf. Broken bonds of the surface's own: 10."}]}, "structure": {"about": "Relaxed in r²SCAN+rVV10, in Cartesian Å, and without its 32 deepest atoms.", "cell": [[9.03, 0.0, 0.0], [0.0, 9.03, 0.0], [0.0, 0.0, 26.0]], "added": ["Cl 7.06 2.52 14.87", "Cl 1.78 8.17 14.37", "Cl 5.19 5.45 14.31", "Cl 7.29 8.26 14.20", "Cl 3.65 2.17 14.09", "Cl 0.00 5.13 13.85", "Cl 7.04 2.69 11.47", "Cl 0.21 0.28 11.42", "Cl 1.85 6.45 11.37", "Cl 4.13 4.19 11.36", "Cl 4.44 0.08 11.34", "Cl 7.13 6.50 11.33"], "others": ["Hf 5.49 3.36 13.43", "Hf 0.06 7.32 13.11", "Hf 4.44 0.06 9.00", "Hf 6.86 2.41 8.97", "Hf 0.12 0.10 8.96", "Hf 2.11 6.68 8.95", "Hf 4.41 4.39 8.93", "Hf 6.85 6.71 8.92", "N 6.75 8.99 8.73", "N 4.55 6.79 8.73", "N 2.27 8.84 8.66", "N 4.71 2.23 8.66", "N 6.59 4.53 8.66", "N 9.01 6.96 8.64", "N 8.84 2.08 8.64", "N 2.43 4.70 8.61", "Hf 0.04 2.29 6.66", "Hf 2.22 4.48 6.64", "N 6.77 6.77 6.62", "N 4.51 9.03 6.60", "N 6.79 2.27 6.57", "Hf 2.26 0.02 6.57", "Hf 4.49 2.25 6.57", "Hf 6.78 0.01 6.57", "N 0.01 0.02 6.57", "Hf 4.51 6.77 6.56", "N 4.50 4.50 6.56", "Hf 6.79 4.51 6.56", "N 2.24 6.76 6.56", "Hf 9.03 6.75 6.55", "N 2.26 2.26 6.46", "N 9.03 4.51 6.45"]}, "notes_on_the_results": {"doubts": ["It's magnetic in r²SCAN+rVV10 (1.3 μB over all atoms) but hardly or not at all in RPBE, so that may be r²SCAN's known excess of magnetism.", "In r²SCAN+rVV10 the program warned of: density in vacuum.", "In RPBE the program warned of: density in vacuum.", "In rev-vdW-DF2 the program warned of: density in vacuum."]}, "run_times": ["r²SCAN+rVV10 relaxation of the starting surface in our DFT code, with other functionals' single points (64 atoms): 7,246 s on 16 vCPUs (Intel Xeon).", "r²SCAN+rVV10 relaxations of a gas in our DFT code, with other functionals' single points, 7 runs (1 to 5 atoms): 29 to 1,340 s each on 8 vCPUs (AMD EPYC, AMD EPYC 9755, Intel Xeon).", "relaxations with the treatment undone, on the learned potential PET-MAD-S (1.6): 19 s on 32 vCPUs (AMD EPYC 9755).", "r²SCAN+rVV10 relaxations of the surfaces that products leave behind, in our DFT code, with other functionals' single points, 2 runs (63 to 72 atoms): 1,274 to 8,335 s each on 32 vCPUs (AMD EPYC, AMD EPYC 9755).", "basin hopping on the learned potentials PET-MAD-XS and PET-MAD-S (1.6), 3 runs (76 atoms): 920 to 1,564 s each on 16 vCPUs (AMD EPYC).", "random changes to structures, with no calculation, 3 runs: 4 to 8 s each on 4 vCPUs (AMD EPYC 9755, Intel Xeon).", "relaxations with a learned potential, and not DFT, 5 runs (76 atoms): 1 to 33 s each on one shared H100.", "r²SCAN+rVV10 relaxations of a coverage's candidates in our DFT code, with other functionals' single points, 4 runs (76 atoms): 4,513 to 14,618 s each on 32 vCPUs (AMD EPYC 9755, Intel Xeon, Intel Xeon 6975P-C)."]}